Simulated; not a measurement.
{"series": "Displacing Ga, bonded to 4 Sb, in GaSb (zinc blende structure)", "what_changes": "the kick's direction (indexed in cubic axes)", "about": "These values are gathered from the members' own records, and the series may have further members that aren't given here. A pair of members is compared in the methods that have both. The methods disagree on it if two put it in opposite orders, each by more than any stated margin, and it's otherwise too close to tell if one is within that margin. Signs are counted likewise. A percentage is null where the mean size is within the margin. Agreement between methods doesn't show that they're right.", "quantities": [{"quantity": "the threshold displacement energy for any lasting damage, in eV", "methods_and_checks": ["Molecular dynamics in r²SCAN, in VASP, from rest, in cells of about 140 to 200 atoms. The damage may be among any of the crystal's elements, and not only the struck one. In tetrahedral semiconductors this method passed its check against measurements. It sets r²SCAN's least threshold for a vacancy and an interstitial, over 10 to 16 directions, against one study's least threshold for each atom, as measured by irradiation with electrons: Si in Si, 10.4 against 12.9 eV (−19%, Loferski and Rappaport, Phys. Rev. 111, 432 (1958)); Ge in Ge, 9.52 against 14.5 eV (−34%, Loferski and Rappaport, Phys. Rev. 111, 432 (1958)); C in diamond, 31.1 against 35 eV (−11%, Phys. Rev. B 14, 3690 (1976)); C in SiC (3C), 18 against 21 eV (−14%, Limoge, C. R. Physique 9, 370 (2008)); As in GaAs, 10.4 against 10 eV (+4%, Barry et al., IEEE Trans. Nucl. Sci. 37, 1726 (1990)); P in InP, 10.4 against 8 eV (+30%, Massarani and Bourgoin, Phys. Rev. B 34, 2470 (1986)); Ga in GaN, 23.7 against 19 eV (+25%, IEEE Trans. Nucl. Sci. (2002)). The median error is 19%, against a pass mark of 25%. Of the 13 pairs whose measured values differ by a factor of 1.5 or more, 11 are in the right order, against a mark of 80%, and the error in their log ratios is 32% of those ratios' size, against a mark of 50%. Our rule for an empty site was changed after InP's first results had been seen. That is 7 of the 14 atoms that were planned, and the rest were left out for their cost and their little use in chips. Indium in InP wasn't among them, as its two measurements disagree (3 to 4 eV, and 6.7), but our 10.4 eV is at least 55% over both, and with 6.7 the pairs' order would just miss its mark. Our damage may be among any element and has to last only a picosecond or less, whereas a measurement is put down to one element, and sees only defects that last far longer."], "members": [{"member": "about 3° off [1 0 0], 53° from pointing at a bonded neighbour", "r²SCAN": 12.5, "RPBE": 11.4}, {"member": "about 3° off [1 1 1], 3° from pointing at a bonded neighbour", "note": "At 13.1 eV a Ga–Sb distance fell to 1.77 Å, where these PAW files put two free atoms' energy 0.4 eV (3% of the kick) under that with all electrons. At 14.3 eV a Ga–Sb distance fell to 1.75 Å, where these PAW files put two free atoms' energy 0.5 eV (4% of the kick) under that with all electrons.", "r²SCAN": 13.7}, {"member": "about 3° off [−1 −1 −1], 68° from pointing at a bonded neighbour", "r²SCAN": 6.04}, {"member": "about 3° off [1 1 0], 38° from pointing at a bonded neighbour", "r²SCAN": 7.93}, {"member": "random direction 1, along [−1 1 0.2], 43° from pointing at a bonded neighbour", "r²SCAN": 7.24, "PBEsol": 6.61}, {"member": "random direction 2, along [−1 0.15 0.55], 46° from pointing at a bonded neighbour", "note": "At 24.8 eV the atoms were still rearranging when the time ran out.", "r²SCAN": 23.7}, {"member": "random direction 3, along [−1 −0.72 0.65], 11° from pointing at a bonded neighbour", "note": "At 14.3 eV a Ga–Sb distance fell to 1.76 Å, where these PAW files put two free atoms' energy 0.5 eV (3% of the kick) under that with all electrons. At 15.7 eV a Ga–Sb distance fell to 1.74 Å, where these PAW files put two free atoms' energy 0.6 eV (4% of the kick) under that with all electrons.", "r²SCAN": 15.0}, {"member": "random direction 4, along [0.34 0.92 −1], 49° from pointing at a bonded neighbour", "r²SCAN": 6.61}, {"member": "random direction 5, along [0.27 −0.77 1], 48° from pointing at a bonded neighbour", "r²SCAN": 7.24, "PBEsol": 6.61}, {"member": "random direction 6, along [1 1 0.17], 28° from pointing at a bonded neighbour", "r²SCAN": 11.4}], "agreement": {"margin": 1.0, "all methods": {"on_each_member's_sign": {"agree": 3, "disagree": 0}, "on_each_pair's_order": {"agree": 0, "disagree": 0, "too_close_to_tell": 1}}, "PBEsol against r²SCAN": {"on_each_member's_sign": {"agree": 2, "disagree": 0}, "on_each_pair's_order": {"agree": 0, "disagree": 0, "too_close_to_tell": 1}, "mean_difference": -0.63, "mean_absolute_difference_as_percent_of_the_mean_size": 8.7, "mean_absolute_difference_in_changes_between_members_as_percent_of_their_mean_size": null}}}, {"quantity": "the threshold displacement energy for a vacancy and an interstitial, in eV", "methods_and_checks": ["Molecular dynamics in r²SCAN, in VASP, from rest, in cells of about 140 to 200 atoms. The damage may be among any of the crystal's elements, and not only the struck one. In tetrahedral semiconductors this method passed its check against measurements. It sets r²SCAN's least threshold for a vacancy and an interstitial, over 10 to 16 directions, against one study's least threshold for each atom, as measured by irradiation with electrons: Si in Si, 10.4 against 12.9 eV (−19%, Loferski and Rappaport, Phys. Rev. 111, 432 (1958)); Ge in Ge, 9.52 against 14.5 eV (−34%, Loferski and Rappaport, Phys. Rev. 111, 432 (1958)); C in diamond, 31.1 against 35 eV (−11%, Phys. Rev. B 14, 3690 (1976)); C in SiC (3C), 18 against 21 eV (−14%, Limoge, C. R. Physique 9, 370 (2008)); As in GaAs, 10.4 against 10 eV (+4%, Barry et al., IEEE Trans. Nucl. Sci. 37, 1726 (1990)); P in InP, 10.4 against 8 eV (+30%, Massarani and Bourgoin, Phys. Rev. B 34, 2470 (1986)); Ga in GaN, 23.7 against 19 eV (+25%, IEEE Trans. Nucl. Sci. (2002)). The median error is 19%, against a pass mark of 25%. Of the 13 pairs whose measured values differ by a factor of 1.5 or more, 11 are in the right order, against a mark of 80%, and the error in their log ratios is 32% of those ratios' size, against a mark of 50%. Our rule for an empty site was changed after InP's first results had been seen. That is 7 of the 14 atoms that were planned, and the rest were left out for their cost and their little use in chips. Indium in InP wasn't among them, as its two measurements disagree (3 to 4 eV, and 6.7), but our 10.4 eV is at least 55% over both, and with 6.7 the pairs' order would just miss its mark. Our damage may be among any element and has to last only a picosecond or less, whereas a measurement is put down to one element, and sees only defects that last far longer."], "members": [{"member": "about 3° off [1 0 0], 53° from pointing at a bonded neighbour", "r²SCAN": 13.7}, {"member": "about 3° off [1 1 1], 3° from pointing at a bonded neighbour", "note": "At 13.1 eV a Ga–Sb distance fell to 1.77 Å, where these PAW files put two free atoms' energy 0.4 eV (3% of the kick) under that with all electrons. At 14.3 eV a Ga–Sb distance fell to 1.75 Å, where these PAW files put two free atoms' energy 0.5 eV (4% of the kick) under that with all electrons.", "r²SCAN": 13.7}, {"member": "about 3° off [−1 −1 −1], 68° from pointing at a bonded neighbour", "r²SCAN": 6.04}, {"member": "about 3° off [1 1 0], 38° from pointing at a bonded neighbour", "r²SCAN": 7.93}, {"member": "random direction 1, along [−1 1 0.2], 43° from pointing at a bonded neighbour", "r²SCAN": 7.24}, {"member": "random direction 2, along [−1 0.15 0.55], 46° from pointing at a bonded neighbour", "note": "The site that is emptied is one of Sb. At 24.8 eV the atoms were still rearranging when the time ran out.", "r²SCAN": 26.0}, {"member": "random direction 3, along [−1 −0.72 0.65], 11° from pointing at a bonded neighbour", "note": "At 14.3 eV a Ga–Sb distance fell to 1.76 Å, where these PAW files put two free atoms' energy 0.5 eV (3% of the kick) under that with all electrons. At 15.7 eV a Ga–Sb distance fell to 1.74 Å, where these PAW files put two free atoms' energy 0.6 eV (4% of the kick) under that with all electrons.", "r²SCAN": 15.0}, {"member": "random direction 4, along [0.34 0.92 −1], 49° from pointing at a bonded neighbour", "r²SCAN": 6.61}, {"member": "random direction 5, along [0.27 −0.77 1], 48° from pointing at a bonded neighbour", "r²SCAN": 7.24}, {"member": "random direction 6, along [1 1 0.17], 28° from pointing at a bonded neighbour", "r²SCAN": 11.4}]}, {"quantity": "the energy stored in the relaxed damage that the weakest damaging kick leaves, in eV", "methods_and_checks": ["Single points in VASP, without spin, on the damage that r²SCAN's molecular dynamics left, relaxed in r²SCAN. The members' damage may be of different kinds. These energies haven't been checked against measurements."], "members": [{"member": "about 3° off [1 0 0], 53° from pointing at a bonded neighbour", "r²SCAN": 1.4, "PBEsol": 1.21, "RPBE": 1.25, "HSE06": 1.55}, {"member": "about 3° off [1 1 1], 3° from pointing at a bonded neighbour", "note": "At 13.1 eV a Ga–Sb distance fell to 1.77 Å, where these PAW files put two free atoms' energy 0.4 eV (3% of the kick) under that with all electrons. At 14.3 eV a Ga–Sb distance fell to 1.75 Å, where these PAW files put two free atoms' energy 0.5 eV (4% of the kick) under that with all electrons.", "r²SCAN": 4.07, "PBEsol": 3.17, "RPBE": 3.14, "HSE06": 4.66}, {"member": "about 3° off [−1 −1 −1], 68° from pointing at a bonded neighbour", "r²SCAN": 4.08, "PBEsol": 3.18, "RPBE": 3.14, "HSE06": 4.66}, {"member": "about 3° off [1 1 0], 38° from pointing at a bonded neighbour", "r²SCAN": 4.07, "PBEsol": 3.16, "RPBE": 3.13, "HSE06": 4.65}, {"member": "random direction 1, along [−1 1 0.2], 43° from pointing at a bonded neighbour", "r²SCAN": 4.07, "PBEsol": 3.17, "RPBE": 3.13, "HSE06": 4.65}, {"member": "random direction 2, along [−1 0.15 0.55], 46° from pointing at a bonded neighbour", "note": "At 24.8 eV the atoms were still rearranging when the time ran out.", "r²SCAN": 1.4, "PBEsol": 1.22, "RPBE": 1.26, "HSE06": 1.55}, {"member": "random direction 3, along [−1 −0.72 0.65], 11° from pointing at a bonded neighbour", "note": "At 14.3 eV a Ga–Sb distance fell to 1.76 Å, where these PAW files put two free atoms' energy 0.5 eV (3% of the kick) under that with all electrons. At 15.7 eV a Ga–Sb distance fell to 1.74 Å, where these PAW files put two free atoms' energy 0.6 eV (4% of the kick) under that with all electrons.", "r²SCAN": 5.91, "PBEsol": 4.83, "RPBE": 4.85, "HSE06": 6.36}, {"member": "random direction 4, along [0.34 0.92 −1], 49° from pointing at a bonded neighbour", "r²SCAN": 4.08, "PBEsol": 3.18, "RPBE": 3.14, "HSE06": 4.66}, {"member": "random direction 5, along [0.27 −0.77 1], 48° from pointing at a bonded neighbour", "r²SCAN": 4.08, "PBEsol": 3.18, "RPBE": 3.14, "HSE06": 4.66}, {"member": "random direction 6, along [1 1 0.17], 28° from pointing at a bonded neighbour", "r²SCAN": 4.66, "PBEsol": 3.87, "RPBE": 3.9, "HSE06": 4.97}], "agreement": {"margin": 0.2, "all methods": {"on_each_member's_sign": {"agree": 10, "disagree": 0}, "on_each_pair's_order": {"agree": 29, "disagree": 0, "too_close_to_tell": 16}}, "PBEsol against r²SCAN": {"on_each_member's_sign": {"agree": 10, "disagree": 0}, "on_each_pair's_order": {"agree": 29, "disagree": 0, "too_close_to_tell": 16}, "mean_difference": -0.765, "mean_absolute_difference_as_percent_of_the_mean_size": 20.2, "mean_absolute_difference_in_changes_between_members_as_percent_of_their_mean_size": 21.6}, "RPBE against r²SCAN": {"on_each_member's_sign": {"agree": 10, "disagree": 0}, "on_each_pair's_order": {"agree": 29, "disagree": 0, "too_close_to_tell": 16}, "mean_difference": -0.774, "mean_absolute_difference_as_percent_of_the_mean_size": 20.5, "mean_absolute_difference_in_changes_between_members_as_percent_of_their_mean_size": 23.2}, "HSE06 against r²SCAN": {"on_each_member's_sign": {"agree": 10, "disagree": 0}, "on_each_pair's_order": {"agree": 29, "disagree": 0, "too_close_to_tell": 16}, "mean_difference": 0.455, "mean_absolute_difference_as_percent_of_the_mean_size": 12.0, "mean_absolute_difference_in_changes_between_members_as_percent_of_their_mean_size": 13.7}}}]}